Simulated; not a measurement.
{"formula": "LuNi2B2C", "space_group": "I4/mmm", "property": "the elastic constants, and the bulk, shear and Young's moduli, in a hybrid", "method": {"name": "small strains in a hybrid, starting from the crystal as relaxed in HSEsol", "program": "dft", "run_in": "HSEsol", "in_general": "The crystal is strained slightly along each independent direction, in the hybrid that relaxed it and its own magnetic order. Each cell's atoms are relaxed on a coarse k-mesh, and r²SCAN's change of stress on a fine one corrects for that, except in a magnetic or correlated insulator, or where a strain nearly closes r²SCAN's gap. The moduli are Hill's means at 0 K. The DFT code relaxes the crystal and each strained cell's atoms, and gives the stresses. Our own scripts combine them and fit the constants."}, "caution": "Some of these results are doubtful; see the notes after them.", "values": {"bulk_modulus_in_GPa": 212, "shear_modulus_in_GPa": 80, "Young's_modulus_in_GPa": 212}, "structure": {"cell": {"a": 3.437, "c": 10.312}, "sites": [["Lu", "2a", 0, 0, 0], ["Ni", "4d", 0, 0.5, 0.25], ["B", "4e", 0, 0, 0.3564], ["C", "2b", 0, 0, 0.5]], "relaxed_in": "HSEsol", "starting_structure": "a calculated one from the Materials Project"}, "notes_on_the_results": {"notes": ["The DFT code strained the relaxed crystal in HSEsol. Its largest moment is 0.16 μB. Its stresses are corrected for a coarse k-mesh by runs of r²SCAN. r²SCAN has next to no gap there, so that correction is rough.", "Elastic constants in GPa (atoms relaxed under strains of about 2%, x along a and y in the plane of a and b): C₁₁ = 305, C₁₂ = 171, C₁₃ = 164, C₃₃ = 298, C₄₄ = 67.9, C₆₆ = 145.", "A polycrystal, by Hill's mean: bulk modulus 212 GPa, shear modulus 79.6 GPa, Young's modulus 212 GPa, Poisson's ratio 0.33.", "With 486 k-points on the coarse mesh in place of 243, the bulk and shear moduli are 211 and 78.0 GPa, and single strains' stiffnesses move by up to 6%.", "Held at the hybrid's lattice and not its own, and with its atoms relaxed, r²SCAN gives a bulk modulus of 223 GPa and a shear modulus of 81.6 GPa."], "on_the_method": {"caveats": ["The DFT code strained the relaxed crystal in HSEsol. Its largest moment is 0.16 μB. Its stresses are corrected for a coarse k-mesh by runs of r²SCAN.", "r²SCAN has next to no gap there, so that correction is rough.", "With 486 k-points on the coarse mesh in place of 243, the bulk and shear moduli are 211 and 78.0 GPa, and single strains' stiffnesses move by up to 6%."]}}, "run_times": {"this_calculation": ["r²SCAN relaxation in a fixed cell for the elastic constants, 10 runs (6 atoms, 20×20×20 k-mesh, spin-polarised): from 99 s (3 steps) to 6.1 min (4 steps) on 16 vCPUs (AMD EPYC), summing to 42 min.", "HSEsol relaxation in a fixed cell for the elastic constants, 10 runs (6 atoms, 243 k-points, spin-polarised): from 1.8 min (4 steps) to 6.0 min (5 steps) on 16 vCPUs, summing to 33 min.", "r²SCAN single point for the elastic constants, 14 runs (6 atoms): from 7 s (243 k-points) to 76 s (486 k-points, spin-polarised) on 4 vCPUs (AMD EPYC), summing to 7.9 min.", "r²SCAN single point for the elastic constants, 6 runs (6 atoms, 20×20×20 k-mesh): from 18 s to 4.7 min (spin-polarised) on 16 vCPUs, summing to 13 min.", "HSEsol single point for the elastic constants, 4 runs (6 atoms, 486 k-points): from 50 s to 6.0 min (spin-polarised) on 16 vCPUs (AMD EPYC), summing to 12 min.", "Together these used 27 vCPU-hours."]}}